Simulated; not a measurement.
{"formula": "Y3AlC", "space_group": "Pm-3m", "property": "orbital make-up of the electronic states", "method": {"name": "r²SCAN, with Löwdin's projections of the states", "program": "our DFT code", "known_error": "In our tests on 61 crystals, our DFT code and VASP agreed within 0.05 eV on a centre and 1 point on a share nine times in ten, but another choice of orbitals often changes a share by 10 to 60% of itself, and typically moves a centre by 0.1 eV, or by 0.3 for an early metal's d and 0.7 for a metal's p."}, "notes": ["Our DFT code projects the states on free atoms' orbitals, made orthogonal by Löwdin's method, and our own script averages over energy, so counts and shares are approximate.", "A shell's centre is the mean energy of the middle 80% of its filled states, over all its element's atoms, and its marks are the means around their 10% and 90% points. Its count includes its share of the bonds, so a formally empty shell has one too.", "Energies are from the Fermi level, and states are counted down to −17 eV. A shell may have gaps between its marks, so its centre is a mean and needn't be a level. Weight in a distant band can pull a mark far out, and the centre too.", "Densities of states are of both spins, and are converged to about 5%, except beside narrow peaks and in dips. Those at the Fermi level are averaged over about 0.1 eV, so beside a steep edge they take in its tail.", "The rest of the states lies in shells that aren't named, such as most elements' outer s, or in no orbital, as between the atoms. Most metals' empty p shells aren't projected on, so their neighbours' counts and shares take in part of that weight.", "The d shell of Y is wide enough to take in part of the neighbours' states, so its weight in the filled states and at the Fermi level can be too high."], "caution": "The crystal's structure or ground state is in some doubt; see the notes after the results.", "structure": {"cell": {"a": 4.887}, "sites": [["Y", "3c", 0, 0.5, 0.5], ["Al", "1a", 0, 0, 0], ["C", "1b", 0.5, 0.5, 0.5]], "relaxed_in": "r²SCAN", "starting_structure": "a calculated one from the Materials Project"}, "values": {"filled_shells": {"Y 4d": {"electrons_per_atom": 1.9, "centre_eV": -1.69, "lower_mark_eV": null, "upper_mark_eV": -0.5}, "Al 3p": {"electrons_per_atom": 2.6, "centre_eV": -1.0, "lower_mark_eV": -2.5, "upper_mark_eV": -0.5}, "C 2p": {"electrons_per_atom": 3.4, "centre_eV": -1.85, "lower_mark_eV": -3.1, "upper_mark_eV": -0.8}}, "states_at_the_fermi_level_per_eV_per_atom": 0.092, "mean_states_per_eV_per_atom_in_ranges_from_the_fermi_level": {"−1.5 to 0 eV": 0.96, "−0.3 to 0 eV": 0.13, "0 to 0.3 eV": 0.15, "0 to 1.5 eV": 0.35}, "shares_at_the_fermi_level_percent": {"Y 4d": 82, "Al 3p": 13, "C 2p": 2, "the rest": 3}, "states_at_the_fermi_level_per_eV_per_atom_of_its_element": {"Y 4d": 0.13, "Al 3p": 0.059, "C 2p": 0.011}}, "ground_state": {"method": "r²SCAN", "program": "our DFT code", "energy_above_hull_meV_per_atom": 0, "magnetic_order": "none"}, "notes_on_the_results": {"notes": ["Part of Y 4d lies far down, among the s bands, which pull its lower mark down to −5.9 eV, so that isn't given as a value.", "Within 1.5 eV of the Fermi level the density of states, per eV and atom and averaged over about 0.1 eV, is highest (1.83) at −0.55 eV. It stays above half of that from −1.33 to −0.38 eV. Within 1.5 eV of the Fermi level it is lowest (0.077) at −0.05 eV.", "The remaining notes are on the crystal's structure and ground state.", "The ground state's bands, in r²SCAN, touch or overlap only slightly, and that functional can close a real gap."]}, "run_times": {"this_property": ["Our DFT code, r²SCAN single point with density of states (5 atoms, 7×7×7 k-mesh, 14×14×14 k-mesh for the density of states): 7 s on 4 vCPUs (AMD EPYC)."]}}